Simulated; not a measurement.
{"formula": "C12H8MnN8", "space_group": "P2_1", "property": "magnetic ground state among collinear orders", "method": {"name": "r²SCAN+rVV10", "program": "dft", "known_error": "On insulators without a U in our tests, it told rightly whether a magnet has a net moment or is an antiferromagnet in 124 of 135, missed measured ordered moments by 0.4 μB on average, and gave an order to 9 of 22 that really have none. Its competing phases and elements may have used one too. Put on one zero, their energies agreed within 0.13 meV per atom in nine of ten, but about one magnetic run in fifty ended in another state."}, "notes": ["The moments are spins alone, and a site's is that within a sphere whose radius is about 0.4 of its atom's shortest bond.", "r²SCAN makes azides too stable beside N₂. So an azide can seem stable though the real one would release energy by giving off N₂.", "Without a U, the gap in r²SCAN+rVV10 of a compound with moments on an open d shell can be several times too narrow."], "caution": "Some of these results are doubtful; see the notes after them.", "structure": {"cell": {"a": 8.477, "b": 6.521, "c": 11.744, "beta": 111.3}, "sites": [["Mn", "2a", 0.2098, -0.003, 0.0222], ["C", "2a", 0.0094, 0.1341, 0.7673], ["C", "2a", 0.0959, 0.9554, 0.7445], ["C", "2a", 0.1057, 0.9123, 0.6312], ["C", "2a", 0.1282, 0.9022, 0.2449], ["C", "2a", 0.1883, 0.7352, 0.618], ["C", "2a", 0.2258, 0.0896, 0.2834], ["C", "2a", 0.2391, 0.6578, 0.827], ["C", "2a", 0.2537, 0.6035, 0.7169], ["C", "2a", 0.2775, 0.1661, 0.4021], ["C", "2a", 0.3435, 0.365, 0.2198], ["C", "2a", 0.3646, 0.3509, 0.4279], ["C", "2a", 0.3964, 0.4538, 0.335], ["N", "2a", 0.0086, 0.1679, 0.8801], ["N", "2a", 0.0751, 0.777, 0.3143], ["N", "2a", 0.0791, 0.8416, 0.1276], ["N", "2a", 0.1654, 0.8311, 0.842], ["N", "2a", 0.2614, 0.1867, 0.1943], ["N", "2a", 0.3817, 0.2097, 0.9818], ["N", "2a", 0.425, 0.7921, 0.1122], ["N", "2a", 0.4772, 0.2485, 0.9339], ["H", "2a", 0.0479, 1.0157, 0.5553], ["H", "2a", 0.1977, 0.7025, 0.5301], ["H", "2a", 0.2479, 0.0812, 0.471], ["H", "2a", 0.2865, 0.5587, 0.9063], ["H", "2a", 0.317, 0.4618, 0.7111], ["H", "2a", 0.3675, 0.4388, 0.1451], ["H", "2a", 0.4065, 0.4152, 0.5194], ["H", "2a", 0.46, 0.6008, 0.3494]], "relaxed_in": "r²SCAN+rVV10", "starting_structure": "a measured one from the Crystallography Open Database"}, "values": {"magnetic_order": "antiferromagnetic", "kind_of_order_is_decided_in_this_method": true, "net_moment_μB_per_formula_unit": 0.0, "site_moments_μB": {"Mn": [4.15, -4.15]}, "list_of_orders": [{"order": "the ground state's order (spins opposed in all of the Mn–Mn pairs at 4.70 Å, all at 6.11 Å and all at 10.98 Å)", "energy_meV_per_magnetic_atom": -17.8}, {"order": "spins opposed in all of the Mn–Mn pairs at 4.70 Å, all at 6.11 Å and none at 10.98 Å", "energy_meV_per_magnetic_atom": -17.7}, {"order": "spins opposed in none of the Mn–Mn pairs at 4.70 Å, all at 6.11 Å and none at 10.98 Å", "energy_meV_per_magnetic_atom": -17.1}, {"order": "spins opposed in none of the Mn–Mn pairs at 4.70 Å, all at 6.11 Å and all at 10.98 Å", "energy_meV_per_magnetic_atom": -17.1}, {"order": "parallel spins", "energy_meV_per_magnetic_atom": 0}]}, "ground_state": {"method": "r²SCAN+rVV10", "program": "dft", "energy_above_hull_meV_per_atom": 234}, "notes_on_the_results": {"notes": ["By their coarse meshes of k-points, the list's energies can be several meV off.", "Its volume ends 5% smaller than in the measured structure from which it began. The calculation leaves out thermal and zero-point expansion.", "Spins are opposed in all of the Mn–Mn pairs at 4.71 Å and in all at 6.08 Å. The spins form alternating (100) layers, 3.3 to 4.6 Å apart.", "This is the lowest state found from nine collinear starts. The list's distances and energies, per Mn, are from rougher runs with fewer k-points, on the structure relaxed from parallel spins. With the two compared states relaxed and with the full k-points, this state lies 18.8 meV per Mn below parallel spins. The list leaves out further states, from −8.9 up."]}}